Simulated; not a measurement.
{"formula": "Cs2AgGeCl5", "space_group": "Cmc2_1", "property": "relaxed structure and formation energy", "method": {"name": "r²SCAN+rVV10", "program": "dft"}, "notes": ["A learned potential took the relaxation's first steps, and DFT finished it. No distortion of lower symmetry was looked for, except any that an order of spins or orbitals brings, so the crystal may be unstable against one.", "The hull is built from a list of measured and predicted phases of these elements, in the same method. Most of those were relaxed by a learned potential and then loosely by DFT, which in a few left the potential's cell as it was.", "In our tests the cohesive energies of 22 transition metals missed by 0.4 eV per atom on average, and a compound carries its elements' errors in proportion.", "A label such as Cs1 counts that element's sites, in the structure's order.", "The formation energy is relative to bcc Cs, fcc Ag, diamond Ge and Cl₂ molecules.", "Our list of phases has no other structure of this formula, so none was compared.", "r²SCAN+rVV10 puts Cu's and Ag's filled d levels too high, so such a compound's gap is typically 1 to 2 eV too narrow, and can close."], "structure": {"cell": {"a": 4.185, "b": 19.269, "c": 13.759}, "sites": [["Cs", "4a", 0, 0.1102, 0], ["Cs", "4a", 0, 0.1309, 0.3921], ["Ag", "4a", 0, 0.4425, 0.2231], ["Ge", "4a", 0, 0.2075, 0.6831], ["Cl", "4a", 0, 0.0499, 0.6198], ["Cl", "4a", 0, 0.2847, 0.0583], ["Cl", "4a", 0, 0.3052, 0.3159], ["Cl", "4a", 0, 0.3299, 0.6947], ["Cl", "4a", 0, 0.4976, 0.3869]], "relaxed_in": "r²SCAN+rVV10", "before_relaxation": {"source": "a calculated one from the Alexandria database", "space_group": "Cmc2_1", "cell": {"a": 4.296, "b": 19.805, "c": 14.151}, "sites": [["Cs", "4a", 0, 0.1078, 0], ["Cs", "4a", 0, 0.1316, 0.3932], ["Ag", "4a", 0, 0.4489, 0.2257], ["Ge", "4a", 0, 0.2108, 0.6795], ["Cl", "4a", 0, 0.0552, 0.6278], ["Cl", "4a", 0, 0.2815, 0.0556], ["Cl", "4a", 0, 0.3046, 0.3056], ["Cl", "4a", 0, 0.3318, 0.6939], ["Cl", "4a", 0, 0.4986, 0.3891]]}}, "values": {"formation_energy_eV_per_atom": -1.501, "energy_above_hull_meV_per_atom": 78, "cohesive_energy_eV_per_atom": 3.21, "band_gap_eV": 2.41, "gap_is_direct": true, "least_direct_gap_eV": 2.41, "density_g_per_cm3": 3.73, "volume_Å3_per_atom": 30.82, "magnetic_order": "none", "dimensions_of_bonding": 3, "is_polar": true, "nearest_neighbours_Å": {"Ge–Cl": 2.36, "Ag–Cl": 2.49, "Cs–Cl": 3.31}, "neighbours": {"Cs1": "8 Cl at 3.33 to 3.67 Å", "Cs2": "8 Cl at 3.31 to 3.52 Å", "Ag": "4 Cl (1 at 2.49, 2 at 2.53 and 1 at 2.94 Å) [AgCl₄ tetrahedron, uneven bonds, angles 89 to 119°]", "Ge": "5 Cl (1 at 2.36, 2 at 2.71 and 2 at 2.79 Å) [GeCl₅ square pyramid; 1 more Cl at 3.16 Å]", "Cl1": "2 Ag at 2.53 Å (111° apart) and 2 Cs at 3.50 Å", "Cl2": "2 Ge at 2.71 Å (101° apart) and 3 Cs (1 at 3.46 and 2 at 3.50 Å)", "Cl3": "2 Ge at 2.79 Å, 1 Ag at 2.94 Å and 3 Cs (1 at 3.52 and 2 at 3.67 Å)", "Cl4": "1 Ge at 2.36 Å and 4 Cs (2 at 3.51 and 2 at 3.59 Å)", "Cl5": "1 Ag at 2.49 Å and 4 Cs (2 at 3.31 and 2 at 3.33 Å)"}, "shortest_distances_of_other_pairs_Å": {"Ag–Ge": 3.61}, "lowest_mixture_of_other_formulas": [{"formula": "Cs3Ge2Cl9", "space_group": "P3m1", "share_of_atoms": 0.778, "formation_energy_eV_per_atom": -1.695, "structure_is_by_analogy": true}, {"formula": "CsCl", "space_group": "Pm-3m", "share_of_atoms": 0.111, "formation_energy_eV_per_atom": -2.341, "structure_is_from": "the Materials Project"}, {"formula": "Ag", "share_of_atoms": 0.111}], "energy_above_that_mixture_meV_per_atom": 78}, "notes_on_the_results": {"notes": ["Through its 4 Cl, Ag shares corners with 2 Ag (Ag–Cl–Ag 111°) and 2 Ge. Through its 5 Cl, Ge shares edges with 2 Ge, and corners with 2 Ag. That count leaves out Cs.", "No moments survive from a start with parallel spins.", "The band gap is direct, at the zone-boundary point k = (0, 1, 0). Here k is in the reciprocal axes of the conventional cell."], "on_the_method": {"known_error": "On compounds with a large volume per atom in our tests, it missed measured formation enthalpies by 0.06 eV per atom and volumes by 1.7% on average. Its competing phases and elements may have used any of our builds. Put on one zero, their energies agreed within 0.13 meV per atom in nine of ten, but about one magnetic run in fifty ended in another state."}}, "run_times": {"relaxation_and_ground_state": ["The learned potential PET-MAD, first guess at the structure, which DFT may not use (18 atoms): 11 s on 4 vCPUs (Intel Xeon).", "r²SCAN+rVV10 single point (18 atoms, 20 k-points, spin-polarised): 41 s on 4 vCPUs (Intel Xeon).", "r²SCAN+rVV10 single point (18 atoms, 80 k-points): 21 s on 16 vCPUs (Intel Xeon).", "r²SCAN+rVV10 relaxation (18 atoms, 20 k-points, 6 steps): 25 s on 16 vCPUs (Intel Xeon).", "r²SCAN+rVV10 single point with band energies (18 atoms, 20 k-points, bands at 54 k-points): 26 s on 16 vCPUs (Intel Xeon).", "r²SCAN+rVV10 single point with band energies (18 atoms, 20 k-points, bands at 6 k-points): 36 s on 4 vCPUs (Intel Xeon).", "Together these used 25 vCPU-minutes."]}}